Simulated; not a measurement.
{"formula": "Pd6PtZn5", "space_group": "Immm", "property": "optical response and colour of a metal", "method": {"name": "r²SCAN", "program": "dft", "known_error": "In our tests on 21 metals, its reflectance near 633 nm missed the measured one by 4 percentage points in the median, but by 19 to 28 in copper, TiN and AuAl₂, and in an earlier test by 38 in VN."}, "notes": ["The spectrum is that of independent particles, without local fields or spin–orbit coupling. The free electrons' damping isn't calculated, but taken as 0.1 eV. The transitions between bands are smeared by 0.1 eV, and their lifetimes, which would smooth peaks and dips, are left out.", "A reflectance is a flat surface's at normal incidence, and the colour is that of its mirror reflection in daylight. They and ε are means over polarisations. The film is free-standing and has that mean ε, and the sunlight is AM1.5G. The sphere is far smaller than the wavelength, and a value for a range is a mean over photon energy.", "The lowest plasmon is taken as the first energy at which ε₁ rises through zero with an ε₂ under 2, or under 5 if that zero is sharp."], "structure": {"cell": {"a": 4.097, "b": 6.91, "c": 12.025}, "sites": [["Pd", "4g", 0, 0.2761, 0], ["Pd", "8l", 0, 0.2315, 0.3297], ["Pt", "2b", 0, 0.5, 0.5], ["Zn", "2c", 0.5, 0.5, 0], ["Zn", "4i", 0, 0, 0.1506], ["Zn", "4j", 0.5, 0, 0.3245]], "relaxed_in": "r²SCAN", "starting_structure": "a calculated one from the Alexandria database"}, "values": {"unscreened_plasma_energy_of_free_electrons_eV": 5.3, "least_unscreened_plasma_energy_over_polarisations_eV": 4.59, "polarisation_of_plasmon_and_onset": "along b", "lowest_plasmon_eV": null, "interband_onset_eV": null, "reflectance_percent": {"450 nm": 56, "550 nm": 59, "633 nm": 61, "650 nm": 61}, "permittivity_at_633_nm": {"ε1": -6.8, "ε2": 19}, "interband_ε2": {"0.5 eV": 58, "0.75 eV": 31, "1 eV": 28, "1.25 eV": 28, "1.5 eV": 28, "2 eV": 18, "3 eV": 10, "5 eV": 5.4}, "plasmonic_quality_−ε1/ε2_at_633_nm": 0.36, "colour_CIELAB": {"L*": 81, "a*": 0, "b*": 3, "C*": 3}, "sunlight_absorbed_by_an_opaque_piece_percent": 36, "daylight_through_a_10_nm_film_percent": 26, "width_of_hyperbolic_range_eV": 0.0, "absorption_of_a_small_sphere_in_water_um2_per_um3": {"400 to 700 nm": 19, "700 to 1350 nm": 4.7}, "mean_interband_ε2_from_800_to_2500_nm": 31}, "ground_state": {"method": "r²SCAN", "program": "dft", "energy_above_hull_meV_per_atom": 15, "magnetic_order": "none"}, "notes_on_the_results": {"notes": ["The free electrons' plasma energy is 5.30 eV (5.2 along a, 6.0 along b and 4.6 along c). The plasmon is given for light polarised along b, where the crystal conducts best. That polarisation's ε₁ first rises through zero at 6.86 eV, but with an ε₂ of 3.8 that is too damped to count as a plasmon. With such a loss a zero counts only if its width is under a fifth of its energy, and this one's width is more than that energy. That polarisation has no plasmon up to 24 eV.", "For light polarised along b, the ε₂ of the transitions between bands is already over 1 at 0.3 eV, the lowest energy that is looked at, so no onset is given.", "At 633 nm, depending on the polarisation, it reflects 61% along a, 62% along b and 59% along c, a contrast of 3 points.", "The absorption of a small sphere of it in water has no strong, clear peak between 0.5 and 5 eV, but rises to 73 μm² per μm³ by 5 eV. The sphere's plasmon needs ε₁ near −3.5 and a small ε₂.", "From 4.82 eV to 5.81 eV, ε₁ is negative for one polarisation and positive for another, and that is the widest of several such stretches. But to count as hyperbolic it has to be larger in size than ε₂ in both, and no such range is 0.05 eV wide. Within that stretch it comes nearest at 5.25 eV, where ε is 0.42 + 5.2i along a, −0.74 + 5.2i along b and 0.76 + 5.4i along c."]}, "run_times": {"this_property": ["r²SCAN single point with independent-particle optics (12 atoms, 432 k-points, 183 bands, k·p interpolation between the k-points): 4.1 min on 4 vCPUs (AMD EPYC)."]}}